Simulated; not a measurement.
{"formula": "K3SnSe3", "space_group": "P2_1/c", "property": "relaxed structure and formation energy", "method": {"name": "r²SCAN+rVV10", "program": "dft"}, "notes": ["A learned potential took the relaxation's first steps, and DFT finished it. No distortion of lower symmetry was looked for, except any that an order of spins or orbitals brings, so the crystal may be unstable against one.", "The values with spin–orbit coupling rest on a further run, with no atom moved. All the others leave it out.", "The hull is built from a list of measured and predicted phases of these elements, in the same method. Most of those were relaxed by a learned potential and then loosely by DFT, which in a few left the potential's cell as it was.", "A label such as K1 counts that element's sites, in the structure's order.", "The formation energy is relative to bcc K, grey Sn and trigonal Se.", "The gap in r²SCAN+rVV10 is typically 20 to 30% too narrow, by our tests."], "caution": "Some of these results are doubtful; see the notes after them.", "structure": {"cell": {"a": 9.016, "b": 12.736, "c": 8.868, "beta": 115.48}, "sites": [["K", "4e", -0.0001, 0.1632, 0.0144], ["K", "4e", 0.2267, 0.5692, 0.2112], ["K", "4e", 0.4376, 0.2112, 0.8138], ["Sn", "4e", 0.3402, 0.5078, 0.8705], ["Se", "4e", 0.1699, 0.1296, 0.4312], ["Se", "4e", 0.2426, 0.6928, 0.8781], ["Se", "4e", 0.3457, 0.0301, 0.0933]], "relaxed_in": "r²SCAN+rVV10", "before_relaxation": {"source": "a calculated one from the Materials Project", "space_group": "P2_1/c", "cell": {"a": 9.129, "b": 12.856, "c": 8.95, "beta": 115.6}, "sites": [["K", "4e", 0.0018, 0.1644, 0.0137], ["K", "4e", 0.2247, 0.5687, 0.2114], ["K", "4e", 0.4411, 0.2125, 0.811], ["Sn", "4e", 0.341, 0.5081, 0.8714], ["Se", "4e", 0.1719, 0.1288, 0.4301], ["Se", "4e", 0.2416, 0.6911, 0.8792], ["Se", "4e", 0.346, 0.0289, 0.096]]}}, "values": {"formation_energy_eV_per_atom": -1.181, "energy_above_hull_meV_per_atom": 0, "cohesive_energy_eV_per_atom": 3.23, "band_gap_eV": 2.1, "gap_is_direct": false, "least_direct_gap_eV": 2.12, "density_g_per_cm3": 3.42, "volume_Å3_per_atom": 32.83, "magnetic_order": "none", "formation_energy_with_spin_orbit_eV_per_atom": -1.179, "band_gap_with_spin_orbit_eV": 2.08, "least_direct_gap_with_spin_orbit_eV": 2.1, "dimensions_of_bonding": 3, "is_polar": false, "nearest_neighbours_Å": {"Sn–Se": 2.53, "K–Se": 3.24}, "neighbours": {"K1 and K2": "6 Se at 3.24 to 3.76 Å", "K3": "7 Se at 3.24 to 3.93 Å [distorted KSe₇ pentagonal bipyramid]", "Sn": "3 Se at 2.53 Å and 1 Sn at 2.82 Å [SnSe₃, with angles of 110, 111 and 113°]", "Se1": "1 Sn at 2.53 Å and 6 K at 3.29 to 3.63 Å", "Se2": "1 Sn at 2.53 Å and 6 K (5 at 3.24 to 3.40 and 1 at 3.93 Å)", "Se3": "1 Sn at 2.53 Å and 7 K at 3.33 to 3.76 Å"}, "shortest_distances_of_other_pairs_Å": {"K–Sn": 3.67, "K–K": 3.96}, "lowest_mixture_of_other_formulas": [{"formula": "K4SnSe4", "space_group": "Pnma", "share_of_atoms": 0.964, "formation_energy_eV_per_atom": -1.205, "structure_is_from": "the Materials Project"}, {"formula": "Sn", "share_of_atoms": 0.036}], "energy_above_that_mixture_meV_per_atom": -19}, "measured": ["Measured on K6Sn2Se6 (monoclinic): density 3.395 g/cm³ (203 K, X-ray density)."], "notes_on_the_results": {"notes": ["Learned potentials relaxed some other structures of this formula and put them higher, and DFT didn't calculate them, so one may still be lower. The nearest is in space group C2/m, and is estimated to lie about 15 meV per atom higher.", "The relaxed crystal is itself among the listed phases, one from the Materials Project, and the Materials Project or the COD lists a sample in its space group.", "No moments survive from a start with parallel spins.", "The band gap is indirect, from the zone-boundary point k = (0.5, 0, 0) to a point near k = (0.36, 0, 0.22). At their nearest, the two edges' k-points lie 0.16 Å⁻¹ apart. The least direct gap lies at the zone-boundary point k = (0.5, 0, 0). Here k is in the reciprocal axes of the conventional cell."], "on_the_method": {"known_error": "On compounds with a large volume per atom in our tests, it missed measured formation enthalpies by 0.06 eV per atom and volumes by 1.7% on average. Its competing phases and elements may have used any of our builds. Put on one zero, their energies agreed within 0.13 meV per atom in nine of ten, but about one magnetic run in fifty ended in another state."}}, "run_times": {"relaxation_and_ground_state": ["The learned potential PET-MAD, first guess at the structure, which DFT may not use (28 atoms): 9 s on 4 vCPUs (AMD EPYC).", "r²SCAN+rVV10 single point, 2 runs (28 atoms): 19 s (12 k-points, spin-polarised) and 25 s (48 k-points) on 16 vCPUs (AMD EPYC).", "r²SCAN+rVV10 single point (28 atoms, 8 k-points): 34 s on 4 vCPUs (AMD EPYC).", "r²SCAN+rVV10 relaxation (28 atoms, 12 k-points, 7 steps): 25 s on 16 vCPUs (AMD EPYC).", "r²SCAN+rVV10 single point with band energies, 3 runs (28 atoms, 12 k-points): from 22 s (bands at 18 k-points) to 42 s (bands at 49 k-points) on 16 vCPUs (AMD EPYC), summing to 90 s.", "r²SCAN+rVV10+SOC single point with band energies (28 atoms, 8 k-points, bands at 14 k-points): 45 s on 16 vCPUs (AMD EPYC).", "Together these used 57 vCPU-minutes."]}}